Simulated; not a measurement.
{"material": "amorphous Ge₃₃Se₃₆Te₃₁", "family": "selector and phase-change alloys", "design": {"base": "Ge", "second": "Te", "second_percent": 31, "third": "Se", "third_percent": 36, "fourth": null, "fourth_percent": 0}, "nominal_atomic_percent": {"Ge": 33.0, "Se": 36.0, "Te": 31.0}, "method": "One cell of this glass, which learned potentials quenched from the melt and DFT then relaxed. One cell's values scatter about the glass's. The melts were cooled under a load, which was chosen to bring six trial glasses near their measured densities. So fast a quench leaves more disorder than a real glass has, and the composition may really crystallise or unmix. VASP then calculated the cells in r²SCAN+rVV10 at one k-point, without spin. A cell counts as relaxed if no force is over 0.15 eV/Å. A learned potential proposes how the ions follow a strain or a field, and directions in which it slides are pinned. That can leave one cell's modulus a fifth too high. The moduli are Voigt's averages, an upper bound. Neighbours are counted within 0.4 Å of the sum of their covalent radii but not across four-membered rings, and their means are over the atoms. The mean bond length averages each kind of bond's median. The formation energy is from the elements' crystals and molecules, whose runs had their own cutoff and k-meshes, with no correction. The electrons' responses are plain r²SCAN's. The spectrum is of independent electrons on a finer mesh, with the empty bands raised by HSE06's shift. Tauc's line is fitted where α is 100,000 to 400,000 per cm. The index is at 1550 nm, from that spectrum alone. The index leaves out the defects' absorption, below the Tauc gap or under 0.25 eV in r²SCAN. A nearly gapless cell's index can be a fifth from the others'.", "check_against_measurements": {"summary": "Against measurements on chalcogenide films and glasses, this method's mean error, and its root-mean-square error in a change, were: density 3% low and 4% (32 cases, and 1 with no value); Young's modulus 14% low and 20% (32 cases); index 7% high and 11% (18 cases); dielectric constant κ 4% high and 24% (8 cases, and 2 with no value); Tauc gap 22% low and 29% (27 cases). Over amorphous materials of all sorts, they were 1% high and 2% for 50 bond lengths, and 1% high and 13% for 53 coordination numbers. Between like materials the Tauc gap did no better than predicting no change. There were too few cases to judge dielectric constant κ. No formation energy or thermal conductivity was compared.", "properties": {"density": {"bar": "met", "least_change_taken_as_resolved": "10%"}, "Young's modulus": {"bar": "missed, with an error in a change of 20%, against a bar of 13% and 44% for predicting no change", "least_change_taken_as_resolved": "22%"}, "refractive index": {"bar": "missed, with an error in a change of 11%, against a bar of 3.5% and 22% for predicting no change", "least_change_taken_as_resolved": "13%"}, "mean bond length": {"bar": "missed, with an error in a change of 2.7% among films, against a bar of 2% and 22% for predicting no change", "least_change_taken_as_resolved": "4%"}, "mean coordination number": {"bar": "missed, with an error in a change of 13% (15% among films), against a bar of 10% and 69% for predicting no change", "least_change_taken_as_resolved": "17%"}}, "failed": {"Tauc gap, between like materials": "an error in a change of 29%, against a bar of 9% and 24% for predicting no change"}}, "atoms_in_the_cell": {"Ge": 33, "Se": 36, "Te": 31}, "density_g_per_cm3": 4.811, "youngs_modulus_gpa": 18.174, "mean_coordination": 2.66, "mean_bond_length_angstrom": 2.506, "formation_energy_ev_per_atom": -0.074, "static_dielectric_constant": 13.591, "refractive_index": 3.073, "tauc_gap_ev": 1.199, "bulk_modulus_gpa": 13.66, "shear_modulus_gpa": 7.109, "electronic_dielectric_constant": 8.852, "hse06_gap_between_levels_at_gamma_ev": 1.318, "failures": [], "structure_from_the_learned_potential": {"cubic_cell_side_angstrom": 14.619, "positions_angstrom": {"Ge": [[11.974, 13.55, 11.456], [5.709, 10.709, 8.299], [6.97, 2.17, 5.117], [2.844, 3.304, 12.202], [3.477, 12.163, 6.807], [7.616, 2.558, 8.604], [9.498, 12.225, 1.674], [3.993, 13.18, 13.573], [0.438, 2.568, 3.988], [10.33, 0.994, 7.107], [10.701, 4.585, 0.11], [3.926, 4.338, 14.187], [12.453, 5.24, 1.852], [8.797, 6.627, 1.988], [9.913, 8.823, 9.4], [2.08, 6.857, 12.39], [6.339, 2.609, 12.01], [2.365, 14.151, 1.344], [13.057, 12.272, 1.922], [14.308, 2.923, 7.295], [9.709, 1.791, 13.252], [6.816, 13.756, 7.084], [0.503, 12.003, 13.601], [3.714, 0.811, 4.99], [6.365, 8.857, 9.791], [7.809, 8.849, 2.488], [11.916, 2.459, 5.066], [14.526, 8.34, 0.363], [13.263, 10.414, 6.669], [0.123, 11.839, 5.352], [11.182, 10.903, 9.021], [7.196, 11.4, 14.53], [14.244, 8.803, 3.485]], "Se": [[3.623, 12.149, 1.099], [1.445, 10.159, 0.164], [11.071, 7.139, 10.57], [6.537, 8.347, 4.438], [6.949, 5.036, 2.433], [4.482, 12.687, 8.93], [11.114, 13.87, 1.988], [10.587, 5.979, 3.385], [9.316, 6.507, 14.338], [6.251, 3.939, 13.986], [1.759, 0.163, 3.528], [8.184, 4.199, 5.009], [7.162, 4.083, 10.354], [0.106, 13.899, 0.463], [8.29, 9.34, 11.043], [1.344, 13.145, 6.933], [13.944, 1.082, 5.786], [13.508, 10.275, 9.048], [1.3, 10.522, 3.805], [10.108, 12.463, 10.478], [3.541, 6.707, 14.277], [13.098, 8.296, 5.516], [13.113, 13.099, 4.22], [13.314, 4.484, 5.793], [9.516, 11.118, 14.164], [4.282, 1.696, 11.178], [6.266, 9.368, 0.733], [8.68, 0.521, 9.072], [3.784, 0.784, 14.519], [12.637, 8.971, 1.69], [7.724, 0.736, 12.403], [5.161, 8.103, 11.655], [7.679, 11.382, 7.237], [11.312, 0.01, 13.455], [5.72, 2.205, 7.18], [2.809, 5.218, 10.786]], "Te": [[2.205, 2.902, 7.919], [14.095, 7.102, 12.705], [8.625, 0.149, 5.093], [12.717, 2.564, 9.354], [5.079, 6.596, 3.319], [9.508, 3.696, 7.2], [6.707, 6.911, 8.091], [5.381, 1.889, 3.114], [9.249, 2.569, 1.064], [11.041, 11.762, 6.618], [3.426, 4.618, 6.022], [12.897, 11.329, 12.539], [13.672, 14.56, 9.731], [7.168, 13.337, 1.62], [12.143, 6.157, 8.441], [5.961, 12.065, 12.346], [0.049, 5.764, 9.466], [4.943, 13.022, 4.86], [2.843, 9.085, 11.265], [2.089, 12.929, 11.811], [0.527, 2.361, 12.766], [1.227, 7.116, 2.308], [1.574, 6.594, 5.808], [10.861, 3.854, 12.214], [2.804, 3.491, 1.774], [0.581, 4.244, 0.153], [12.778, 2.497, 2.486], [9.046, 7.925, 7.101], [9.572, 10.404, 3.542], [1.789, 7.766, 8.357], [3.902, 9.604, 6.733]]}}, "structure_relaxed_by_dft": {"cubic_cell_side_angstrom": 14.696, "positions_angstrom": {"Ge": [[11.992, 13.627, 11.449], [5.781, 10.782, 8.41], [6.987, 2.175, 5.163], [2.848, 3.381, 12.249], [3.543, 12.25, 6.869], [7.671, 2.56, 8.679], [9.596, 12.204, 1.727], [4.055, 13.249, 13.646], [0.326, 2.808, 4.072], [10.393, 1.013, 7.218], [10.744, 4.55, 0.127], [3.916, 4.374, 14.252], [12.501, 5.255, 1.866], [8.808, 6.641, 1.964], [9.948, 8.813, 9.347], [2.11, 6.975, 12.418], [6.34, 2.682, 12.062], [2.417, 14.238, 1.36], [13.227, 12.277, 1.952], [14.407, 2.956, 7.334], [9.675, 1.705, 13.33], [6.872, 13.838, 7.168], [0.511, 12.121, 13.665], [3.701, 0.858, 5.004], [6.395, 8.862, 9.831], [7.802, 8.854, 2.515], [11.969, 2.448, 5.09], [14.546, 8.427, 0.345], [13.387, 10.506, 6.691], [0.192, 11.923, 5.379], [11.204, 10.909, 8.975], [7.241, 11.421, 14.651], [14.326, 8.849, 3.52]], "Se": [[3.656, 12.221, 1.09], [1.386, 10.254, 0.193], [10.987, 7.052, 10.542], [6.515, 8.254, 4.433], [7.034, 4.958, 2.435], [4.534, 12.787, 9.004], [11.229, 13.841, 1.998], [10.617, 5.977, 3.356], [9.334, 6.461, 14.392], [6.254, 4.04, 14.019], [1.792, 0.182, 3.512], [8.25, 4.186, 5.022], [7.23, 4.12, 10.398], [0.13, 13.989, 0.49], [8.356, 9.333, 11.031], [1.399, 13.215, 6.987], [14.06, 1.115, 5.816], [13.531, 10.314, 9.079], [1.329, 10.561, 3.844], [10.172, 12.395, 10.539], [3.482, 6.743, 14.367], [13.166, 8.381, 5.558], [13.243, 13.18, 4.239], [13.481, 4.485, 5.696], [9.553, 11.006, 14.34], [4.297, 1.776, 11.217], [6.223, 9.44, 0.81], [8.777, 0.545, 9.185], [3.832, 0.797, 14.587], [12.674, 9.002, 1.738], [7.647, 0.753, 12.483], [5.223, 8.124, 11.726], [7.76, 11.483, 7.357], [11.209, 14.555, 13.493], [5.764, 2.216, 7.258], [2.84, 5.302, 10.829]], "Te": [[2.238, 3.003, 7.95], [14.181, 7.192, 12.738], [8.679, 0.162, 5.186], [12.832, 2.719, 9.437], [5.113, 6.502, 3.243], [9.546, 3.7, 7.231], [6.678, 6.982, 8.034], [5.403, 1.908, 3.141], [9.301, 2.503, 1.07], [11.19, 11.92, 6.604], [3.428, 4.685, 5.986], [12.986, 11.464, 12.581], [13.682, 14.686, 9.753], [7.324, 13.441, 1.586], [12.229, 6.122, 8.505], [6.021, 12.06, 12.448], [0.069, 5.854, 9.549], [5.022, 13.158, 4.937], [2.959, 9.253, 11.473], [2.117, 13.035, 11.881], [0.544, 2.39, 12.819], [1.244, 7.212, 2.266], [1.573, 6.678, 5.918], [10.899, 3.732, 12.3], [2.79, 3.475, 1.74], [0.527, 4.252, 0.145], [12.809, 2.489, 2.486], [9.058, 7.939, 7.039], [9.508, 10.443, 3.665], [1.802, 7.902, 8.42], [3.998, 9.69, 6.784]]}}, "run_times": ["melt and quench on a learned NEP in LAMMPS, and an anneal on PET-MAD-S 1.6, 6 runs (100 atoms): 972 to 1,108 s each on 4 vCPUs (AMD EPYC, Intel Xeon).", "r²SCAN+rVV10 relaxation in VASP, 6 runs (100 atoms): 653 to 1,612 s each on 16 vCPUs (AMD EPYC, Intel Xeon).", "r²SCAN response to a field in VASP, with no result: 7,914 s on 16 vCPUs (AMD EPYC).", "r²SCAN+rVV10 elastic constants in VASP, 6 runs (100 atoms): 889 to 1,703 s each on 16 vCPUs (AMD EPYC).", "HSE06 levels in VASP, 4 runs (100 atoms): 177 to 363 s each on 16 vCPUs (AMD EPYC, Intel Xeon).", "r²SCAN optical spectrum in VASP, 4 runs (100 atoms): 346 to 1,054 s each on 16 vCPUs (AMD EPYC, Intel Xeon).", "r²SCAN response to a field in VASP, 3 runs (100 atoms): 2,508 to 4,986 s each on 16 vCPUs (AMD EPYC).", "r²SCAN+rVV10 force constants in VASP, 3 runs (100 atoms): 686 to 1,226 s each on 16 vCPUs (AMD EPYC, Intel Xeon)."]}